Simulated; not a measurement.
{"formula": "BaCaAg2Sb2", "space_group": "P-3m1", "property": "surface energy and work function", "of": {"face": "(1 0 -1 0)", "termination": "AgSb, with BaCa at 1.38 Å beneath it as cut"}, "method": {"name": "r²SCAN+rVV10 on a slab", "program": "dft", "known_error": "In our r²SCAN tests, work functions were 0.2 eV too low on average and up to 0.7 (37 faces of 16 crystals), and five elements' mean surface energies within 21% of measurement; compounds' are untested."}, "notes": ["The surface stress is rough: in our test on one face of a metal, it went from 0.8 to 1.9 N/m with the mesh and the thickness.", "The slab is bare and stoichiometric. A learned potential (PET-OMat) chose its cut and starting positions, from which r²SCAN+rVV10 relaxed it, with its middle held. A reconstruction may have been missed, and no other thickness was tried.", "The values leave out spin–orbit coupling."], "caution": "Some of these results are doubtful; see the notes after them.", "structure": {"cell": {"a": 4.774, "c": 8.475}, "sites": [["Ba", "1a", 0, 0, 0], ["Ca", "1b", 0, 0, 0.5], ["Ag", "2d", "1/3", "2/3", 0.3], ["Sb", "2d", "1/3", "2/3", 0.7315]], "relaxed_in": "r²SCAN+rVV10", "starting_structure": "a calculated one from the Alexandria database", "slab": {"atoms": 24, "thickness_A": 16.5, "surface_cell": {"a": 4.77, "b": 8.48, "gamma": 90.0}}}, "values": {"surface_energy_J_per_m2": 1.0, "work_function_eV": null, "tensile_surface_stress_averaged_over_directions_N_per_m": -0.1, "outer_atoms_move_out_from_slab_middle_A": {"Ag": -0.28, "Sb": 0.02}}, "ground_state": {"method": "r²SCAN+rVV10", "program": "dft", "energy_above_hull_meV_per_atom": 1, "magnetic_order": "none"}, "notes_on_the_results": {"notes": ["Those differ slightly, which adds to the error of any difference between the runs, and can by itself fail a check.", "The crystal has next to no gap, but the slab has one of 0.30 eV, and its Fermi level is taken at the middle of that. So its levels are unreliable, and aren't given as values.", "Relaxing forms new Ag–Sb bonds of 2.69 Å in place of severed ones.", "The cut breaks 9.9 Ag–Sb (2.77 Å), 4.9 Ba–Ag (3.75 Å), 4.9 Ba–Sb (3.57 Å), 4.9 Ca–Ag (3.24 Å) and 4.9 Ca–Sb (3.38 Å) bonds per nm², for the two new faces together.", "Another cut of this face gives 0.98 J/m².", "The remaining notes are on the crystal's structure and ground state.", "In r²SCAN+rVV10, a gap as narrow as this crystal's is often half the real one, or less."]}, "run_times": {"this_property": ["The learned potential PET-OMat, first guess at the structure, which DFT may not use (6 atoms): 7 s on 4 vCPUs (Intel Xeon).", "The learned potential PET-OMat, screening and relaxations of candidate slabs, 3 runs (at most 112 atoms): from 24 s (1 face) to 3.8 min (12 faces) on 16 vCPUs, summing to 5.0 min.", "r²SCAN+rVV10 relaxation in a fixed cell, 5 runs (cell with vacuum): from 55 s (24 atoms, 40 k-points, 4 steps) to 89 s (48 atoms, 20 k-points, 7 steps) on 16 vCPUs, summing to 5.7 min.", "r²SCAN+rVV10 single point, 8 runs: from 32 s (6 atoms, 1,344 k-points) to 81 s (12 atoms, 672 k-points) on 16 vCPUs, summing to 7.6 min.", "r²SCAN+rVV10 single point (24 atoms, 84 k-points, cell with vacuum): 2.4 min on 16 vCPUs (AMD EPYC).", "r²SCAN+rVV10 single point with band energies, 3 runs (cell with vacuum): from 40 s to 2.3 min (both of those: 24 atoms, 84 k-points, bands at 22 k-points) on 16 vCPUs, summing to 4.6 min.", "Together these used 6.7 vCPU-hours.", "These runs were for 5 cuts of its faces together."]}}